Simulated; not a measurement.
{"formula": "Ga2ZrI6", "space_group": "R-3", "property": "electric field gradients and quadrupole couplings", "method": {"name": "r²SCAN+rVV10", "program": "dft", "known_error": "In our tests on 74 crystals, 83 quadrupole couplings of various elements lay typically 10% from the measured ones, and within 25% four times in five, though small ones can be far off."}, "notes": ["The gradients are for atoms at rest. Vzz is the tensor's principal value of largest size. A coupling is the size of eQVzz/h, for the isotope's tabulated quadrupole moment Q (Stone, IAEA, INDC(NDS)-0833, 2021).", "Spin–orbit coupling is left out, which can move the gradients at and beside I. In our tests it moved some heavy elements' by next to nothing, and Bi's in Bi₂Se₃ by over half.", "The remaining notes are on the crystal's structure and ground state.", "The gap of a halide in r²SCAN+rVV10 is typically 25 to 35% too narrow, by our tests."], "structure": {"cell": {"a": 7.708, "c": 19.737}, "sites": [["Ga", "6c", 0, 0, 0.3272], ["Zr", "3a", 0, 0, 0], ["I", "18f", -0.0179, 0.2943, 0.9157]], "relaxed_in": "r²SCAN+rVV10", "starting_structure": "a calculated one, made by putting other elements into a structure from the Materials Project or the Crystallography Open Database and relaxing it with the learned potential PET-OMat"}, "values": {"sites": {"Ga": {"Vzz_1e21_V_per_m2": 0.35, "asymmetry": 0.0, "isotope": "69Ga", "quadrupole_coupling_size_MHz": 1.43, "highest_NQR_line_MHz": 0.717}, "Zr": {"Vzz_1e21_V_per_m2": 0.36, "asymmetry": 0.0, "isotope": "91Zr", "quadrupole_coupling_size_MHz": 1.54, "highest_NQR_line_MHz": 0.461}, "I": {"Vzz_1e21_V_per_m2": 9.43, "asymmetry": 0.13, "Vzz_axis": "at 15° to its shortest bond (to Zr)", "isotope": "127I", "quadrupole_coupling_size_MHz": 157, "highest_NQR_line_MHz": 46.9}}}, "ground_state": {"method": "r²SCAN+rVV10", "program": "dft", "energy_above_hull_meV_per_atom": 12, "magnetic_order": "none"}, "notes_on_the_results": {"notes": ["Among the atoms of I, Vzz lies along 3 different directions.", "By Löwdin's projections, I's p orbital along the axis of Vzz holds 1.69 electrons, and the two across it 1.74 each on average. These counts move charge from anions to cations, so they compare only between sites with like neighbours, and to about 0.03 electron. In our tests an imbalance of under 0.2 electron followed the gradient poorly."]}, "run_times": {"this_property": ["r²SCAN+rVV10 single point with electric field gradients (9 atoms, 5×5×5 k-mesh): 19 s on 4 vCPUs (AMD EPYC).", "r²SCAN+rVV10 single point (9 atoms, 5×5×5 k-mesh): 24 s on 4 vCPUs (AMD EPYC).", "Together these used 2.9 vCPU-minutes."]}}